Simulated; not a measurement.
{"material": "amorphous SiO₂/largely crystalline HfO₂ with an oxide layer of 75% P and 25% Al", "family": "dipole layers between amorphous silica and largely crystalline hafnia", "design": {"dopant": "P", "codopant": "Al", "share": 25}, "added_cations_1e14_per_cm2": {"Al": 1.81, "P": 5.44}, "method": "Learned potentials made this structure. NEP89 quenched the two films, and PET-MAD relaxed them, and then, with every mass set to 25 u, melted the middle of the stack at 5000 K, held it at 3200 K for 4.5 ps, cooled it to 1400 K in 9 ps and then to 100 K, and relaxed it. r²SCAN at 500 eV (PAW, Γ point, dipole correction) then relaxed it for up to 12 steps, towards 0.12 eV/Å. Atoms tagged 0 stayed where the potentials put them, and those tagged 2 moved as one body. The undoped stacks' and crystalline oxides' values were calculated beforehand in the DFT code, with the same PAW files. A threshold shift is the vacuum step of a blank, which is the same stack with a layer of HfO₂, less this stack's. In trials with P alone, no chain of bonds joined the silica to the hafnia in 3 of 16 cells. The shift of such a cell is that of two separate faces with the oxide between them, and not of a bonded gate stack.", "check_against_measurements": "This method missed its check: for six elements, differences between mean shifts were 0.32 V off, where 0.25 was allowed and predicting no change gives 0.44. That supports a large change's direction, and not its size. The other quantities are unchecked. Measured with Al alone, in other stacks: +40 mV for each 10¹⁴/cm² (Suarez-Segovia et al., IEEE Electron Device Letters), and +0.12 V for 0.56 nm of its oxide (Zheng et al., IEEE Transactions on Electron Devices, 2022). No measured shift was compared for P.", "limits": "There is no silicon channel, gate metal or fixed charge, and the layer was put at the interface by hand. The potentials have no explicit long-range electrostatics. PET-MAD's energies favour large dipoles more than r²SCAN's do, so it probably exaggerates differences between layers. The slab's free faces can set its gap. The melt's height is fixed by an assumed volume for each oxide, which the added thickness mostly repeats.", "note": "This is one small glass. Its step scatters from glass to glass by 0.6 to 1.2 V, depending on the layer, so only the mean of many is a prediction. A state's shares are as the DFT code divides it among the atoms, and another division would give other shares.", "zero_of_the_shifts": "The blank only adds HfO₂ to HfO₂, which should shift nothing, yet its vacuum step lies 0.26 ± 0.05 V from that of the stack with no layer, for an unknown cause. So the zero of these shifts is unsure by about that much, and those from the blank were mostly more negative than the measured ones.", "threshold_shift_of_all_cells_V": {"mean": -0.291, "standard_error": 0.093, "cells": 126, "mean_from_the_stack_with_no_layer": -0.027}, "r2SCAN": {"vacuum_step_hafnia_less_silica_eV": -2.736, "slab_gap_eV": 3.042, "highest_filled_state_shares": {"O": 0.93, "Si": 0.0, "Hf": 0.01, "P": 0.06, "Al": 0.0}, "lowest_empty_state_shares": {"O": 0.39, "Si": 0.0, "Hf": 0.6, "P": 0.0, "Al": 0.0}, "threshold_shift_V": 1.148, "largest_force_left_eV_per_angstrom": 0.07, "dopants": {"Al": {"effective_coordination_number": 3.89, "oxygen_bond_angstrom": 1.748, "share_of_its_oxygens_on_Si": 0.38, "share_of_its_oxygens_on_Hf": 0.12}, "P": {"effective_coordination_number": 3.87, "oxygen_bond_angstrom": 1.537, "share_of_its_oxygens_on_Si": 0.14, "share_of_its_oxygens_on_Hf": 0.5}}, "Si_O_Si_bridges": 45, "oxygens_on_one_Si": 6, "O_O_bonds": 0}, "structure_from_the_learned_potentials": {"cell_angstrom": [10.5, 10.5, 30.0], "elements": "O Si O O Si O O O O O O O Si Si O O Si Si O O Si O O O O O O Si Si O Si Si O Si Si Si O Si O O O Si Si O O O O O Si Si O O Si Si O O O O O O Si O O O O Si O O O O Si O O O O Hf O O Hf O O O O O O O Hf O O O O O O Hf O O O O Hf O O O Hf Hf O O Hf Hf O O O O O O O O Hf O Hf O Hf Hf O Hf O Hf O Hf O Hf Hf O Hf O O Hf O Hf Hf O O Hf O Hf O P Al O O O O O P O O P O O O Al P O O O P O O O P O", "tags": "11101010001001110000010010011111101100010101111100010010000101001011001012222211221111222121212211221211112221111112122212222121211121212221121111111111111111111111111111", "positions_angstrom": [[2.454, 5.218, 10.448], [2.255, 9.807, 11.799], [10.073, 1.939, 10.989], [10.174, 3.996, 5.293], [6.389, 2.909, 12.865], [6.128, 1.006, 5.77], [5.58, 1.222, 10.203], [4.032, 7.667, 8.394], [0.287, 7.834, 7.608], [8.171, 8.088, 7.958], [5.044, 2.03, 12.579], [9.475, 1.37, 5.684], [5.433, 10.312, 6.665], [2.9, 3.918, 9.497], [9.818, 8.7, 9.937], [8.581, 10.471, 11.565], [9.619, 8.668, 8.358], [2.504, 10.096, 6.926], [2.319, 4.42, 5.671], [2.261, 8.677, 6.124], [0.765, 8.012, 6.064], [6.843, 6.979, 9.988], [1.303, 0.606, 6.554], [10.314, 9.224, 5.453], [9.6, 8.38, 12.522], [5.412, 8.695, 6.347], [7.575, 3.194, 5.594], [2.038, 4.994, 12.043], [4.376, 1.693, 11.156], [3.922, 3.076, 10.423], [5.896, 7.752, 11.063], [8.544, 1.481, 11.058], [10.076, 4.308, 9.952], [4.936, 7.294, 7.09], [4.874, 5.524, 12.802], [0.497, 3.152, 10.605], [6.409, 2.52, 7.897], [6.594, 1.3, 8.958], [6.242, 6.45, 7.537], [1.61, 2.91, 9.432], [8.523, 5.543, 8.516], [9.818, 9.432, 11.391], [10.264, 0.127, 6.338], [8.067, 1.426, 9.514], [1.198, 3.618, 11.992], [3.216, 0.58, 11.424], [4.821, 6.672, 11.687], [6.822, 8.159, 12.278], [9.132, 2.937, 6.001], [0.816, 5.0, 5.925], [6.099, 10.469, 8.148], [2.583, 8.587, 10.759], [6.217, 2.586, 6.272], [9.75, 4.507, 8.39], [2.423, 9.248, 13.362], [9.269, 3.171, 7.605], [0.504, 5.069, 7.523], [4.152, 6.164, 6.213], [0.719, 6.55, 5.36], [5.005, 8.92, 10.302], [3.755, 4.588, 6.444], [3.378, 4.909, 12.924], [2.544, 9.824, 8.518], [3.454, 4.271, 8.008], [0.732, 10.203, 11.569], [7.463, 6.754, 8.53], [6.01, 4.443, 12.458], [7.636, 2.458, 11.942], [3.888, 0.28, 6.524], [4.923, 3.544, 5.945], [3.557, 8.796, 9.469], [9.679, 10.195, 7.8], [4.113, 0.748, 21.062], [2.812, 2.46, 22.687], [0.087, 2.451, 22.882], [4.217, 7.701, 23.177], [2.845, 0.703, 24.638], [8.096, 0.703, 24.639], [10.164, 6.003, 17.272], [6.986, 10.278, 16.964], [0.08, 5.948, 22.886], [8.09, 4.202, 24.653], [1.493, 1.106, 20.735], [6.781, 6.398, 19.495], [0.764, 1.848, 18.301], [5.228, 6.095, 14.311], [9.463, 4.198, 23.178], [2.84, 4.2, 24.648], [0.406, 0.696, 24.697], [1.392, 6.948, 17.949], [2.804, 5.946, 22.69], [4.984, 4.245, 16.036], [8.054, 5.946, 22.692], [8.366, 5.788, 20.468], [8.063, 2.462, 22.692], [0.087, 9.446, 22.879], [6.707, 4.245, 20.711], [4.784, 7.814, 21.057], [1.554, 2.451, 24.27], [8.093, 7.699, 24.643], [1.483, 7.487, 20.885], [5.652, 7.706, 24.707], [7.22, 8.212, 16.707], [7.493, 2.442, 20.761], [1.573, 2.443, 15.922], [9.292, 3.892, 21.055], [4.216, 4.202, 23.177], [6.805, 2.454, 24.274], [5.333, 9.451, 22.886], [0.736, 4.186, 17.636], [9.252, 1.021, 21.044], [8.953, 7.518, 17.259], [8.922, 7.662, 21.112], [4.143, 4.112, 21.045], [10.352, 9.535, 19.729], [0.402, 7.699, 24.702], [5.124, 5.916, 20.399], [5.656, 0.702, 24.7], [9.468, 7.697, 23.175], [5.649, 4.202, 24.706], [5.248, 9.725, 20.16], [4.222, 0.704, 23.174], [2.841, 7.699, 24.645], [6.8, 5.951, 24.278], [5.338, 2.455, 22.885], [0.047, 2.392, 20.104], [5.33, 5.954, 22.891], [1.622, 9.423, 20.527], [2.811, 9.45, 22.689], [1.618, 5.928, 19.77], [8.488, 9.538, 20.474], [10.078, 5.831, 19.381], [1.553, 9.446, 24.27], [3.098, 9.152, 19.178], [8.063, 9.449, 22.69], [3.063, 2.447, 20.702], [0.399, 4.198, 24.704], [9.473, 0.698, 23.172], [6.803, 9.451, 24.272], [1.547, 3.795, 20.308], [6.732, 0.584, 20.781], [1.549, 5.946, 24.274], [6.952, 9.006, 19.357], [3.087, 7.947, 17.438], [2.316, 8.914, 15.878], [0.7, 2.762, 17.033], [8.167, 7.884, 13.337], [3.588, 6.173, 19.147], [7.602, 8.38, 14.894], [5.075, 0.5, 18.535], [3.742, 6.414, 16.29], [6.72, 2.769, 14.404], [8.423, 3.152, 17.506], [0.531, 10.348, 14.715], [0.642, 7.83, 14.505], [1.44, 9.223, 14.624], [8.642, 2.552, 18.955], [4.902, 9.086, 16.947], [6.19, 6.42, 16.576], [5.833, 2.693, 15.846], [5.488, 0.048, 17.121], [1.022, 6.048, 12.833], [5.012, 1.136, 16.151], [0.368, 5.591, 15.325], [0.125, 6.419, 14.066], [9.14, 6.355, 13.772], [7.05, 2.678, 17.13], [9.572, 2.565, 16.629], [5.042, 5.76, 15.826], [8.524, 4.66, 17.513]]}, "structure_after_r2SCAN": {"cell_angstrom": [10.5, 10.5, 30.0], "elements": "O Si O O Si O O O O O O O Si Si O O Si Si O O Si O O O O O O Si Si O Si Si O Si Si Si O Si O O O Si Si O O O O O Si Si O O Si Si O O O O O O Si O O O O Si O O O O Si O O O O Hf O O Hf O O O O O O O Hf O O O O O O Hf O O O O Hf O O O Hf Hf O O Hf Hf O O O O O O O O Hf O Hf O Hf Hf O Hf O Hf O Hf O Hf Hf O Hf O O Hf O Hf Hf O O Hf O Hf O P Al O O O O O P O O P O O O Al P O O O P O O O P O", "tags": "11101010001001110000010010011111101100010101111100010010000101001011001012222211221111222121212211221211112221111112122212222121211121212221121111111111111111111111111111", "positions_angstrom": [[2.569, 5.247, 10.423], [2.309, 9.841, 11.757], [10.129, 1.972, 10.952], [10.174, 3.996, 5.293], [6.484, 2.997, 12.734], [6.128, 1.006, 5.77], [5.619, 1.228, 10.222], [4.032, 7.667, 8.394], [0.287, 7.834, 7.608], [8.171, 8.088, 7.958], [5.144, 2.076, 12.587], [9.475, 1.37, 5.684], [5.433, 10.312, 6.665], [2.954, 3.918, 9.495], [9.83, 8.686, 9.941], [8.665, 10.499, 11.559], [9.619, 8.668, 8.358], [2.504, 10.096, 6.926], [2.319, 4.42, 5.671], [2.261, 8.677, 6.124], [0.765, 8.012, 6.064], [6.843, 6.974, 9.987], [1.303, 0.606, 6.554], [10.314, 9.224, 5.453], [9.791, 8.457, 12.544], [5.412, 8.695, 6.347], [7.575, 3.194, 5.594], [2.163, 5.03, 12.003], [4.438, 1.719, 11.181], [3.968, 3.082, 10.438], [5.962, 7.821, 11.053], [8.612, 1.487, 10.988], [10.116, 4.341, 9.95], [4.936, 7.294, 7.09], [4.992, 5.543, 12.733], [0.547, 3.198, 10.603], [6.409, 2.52, 7.897], [6.594, 1.3, 8.958], [6.242, 6.45, 7.537], [1.658, 2.929, 9.445], [8.523, 5.543, 8.516], [9.905, 9.474, 11.358], [10.264, 0.127, 6.338], [8.093, 1.372, 9.467], [1.271, 3.682, 11.981], [3.296, 0.6, 11.456], [4.883, 6.797, 11.756], [6.974, 8.221, 12.215], [9.132, 2.937, 6.001], [0.816, 5.0, 5.925], [6.099, 10.469, 8.148], [2.636, 8.598, 10.757], [6.217, 2.586, 6.272], [9.75, 4.507, 8.39], [2.439, 9.28, 13.316], [9.269, 3.171, 7.605], [0.504, 5.069, 7.523], [4.152, 6.164, 6.213], [0.719, 6.55, 5.36], [5.045, 8.956, 10.28], [3.755, 4.588, 6.444], [3.491, 4.952, 12.92], [2.544, 9.824, 8.518], [3.454, 4.271, 8.008], [0.808, 10.274, 11.472], [7.463, 6.754, 8.53], [6.064, 4.477, 12.194], [7.706, 2.499, 11.826], [3.888, 0.28, 6.524], [4.923, 3.544, 5.945], [3.586, 8.81, 9.452], [9.679, 10.195, 7.8], [4.702, 0.726, 20.856], [3.431, 2.43, 22.452], [0.706, 2.421, 22.646], [4.836, 7.671, 22.942], [3.464, 0.672, 24.403], [8.715, 0.673, 24.403], [10.644, 6.011, 17.106], [7.415, 10.318, 16.747], [0.699, 5.918, 22.651], [8.709, 4.172, 24.417], [2.076, 1.101, 20.464], [7.336, 6.397, 19.274], [1.225, 1.794, 17.979], [5.57, 5.957, 14.234], [10.082, 4.168, 22.942], [3.459, 4.17, 24.412], [1.025, 0.666, 24.461], [1.882, 6.932, 17.782], [3.423, 5.915, 22.455], [5.283, 4.29, 16.127], [8.673, 5.916, 22.456], [8.919, 5.748, 20.233], [8.682, 2.432, 22.456], [0.706, 9.416, 22.643], [7.3, 4.209, 20.48], [5.367, 7.785, 20.831], [2.173, 2.42, 24.034], [8.712, 7.669, 24.407], [2.046, 7.469, 20.716], [6.271, 7.676, 24.472], [7.624, 8.203, 16.674], [8.073, 2.4, 20.544], [1.97, 2.476, 15.602], [9.876, 3.841, 20.812], [4.835, 4.172, 22.941], [7.424, 2.424, 24.039], [5.952, 9.42, 22.65], [1.191, 4.151, 17.426], [9.844, 0.994, 20.805], [9.384, 7.478, 17.118], [9.47, 7.64, 20.875], [4.737, 4.07, 20.822], [10.926, 9.504, 19.513], [1.021, 7.669, 24.467], [5.684, 5.883, 20.16], [6.275, 0.672, 24.464], [10.087, 7.667, 22.939], [6.268, 4.172, 24.47], [5.804, 9.706, 19.94], [4.841, 0.674, 22.938], [3.46, 7.669, 24.409], [7.419, 5.921, 24.042], [5.956, 2.425, 22.649], [0.62, 2.365, 19.803], [5.949, 5.924, 22.656], [2.172, 9.406, 20.355], [3.43, 9.419, 22.454], [2.178, 5.915, 19.582], [9.058, 9.504, 20.221], [10.646, 5.809, 19.216], [2.172, 9.416, 24.034], [3.624, 9.159, 19.009], [8.682, 9.419, 22.454], [3.649, 2.422, 20.456], [1.018, 4.168, 24.468], [10.092, 0.668, 22.936], [7.422, 9.421, 24.036], [2.134, 3.755, 20.056], [7.324, 0.522, 20.575], [2.168, 5.916, 24.038], [7.501, 8.996, 19.074], [3.475, 8.062, 17.217], [2.522, 9.002, 15.789], [1.13, 2.761, 16.746], [8.325, 7.896, 13.254], [4.129, 6.135, 18.964], [7.846, 8.344, 14.843], [5.578, 0.528, 18.373], [4.072, 6.499, 16.113], [6.911, 3.023, 14.257], [8.883, 3.167, 17.324], [0.557, 10.298, 14.773], [0.816, 7.776, 14.573], [1.524, 9.232, 14.6], [9.15, 2.469, 18.721], [5.29, 9.166, 16.752], [6.514, 6.458, 16.501], [6.181, 2.799, 15.757], [5.933, 0.1, 16.929], [1.178, 6.159, 12.714], [5.417, 1.214, 16.017], [0.558, 5.479, 15.132], [0.278, 6.422, 13.959], [9.298, 6.357, 13.661], [7.495, 2.742, 16.945], [9.99, 2.623, 16.373], [5.373, 5.776, 15.764], [8.997, 4.67, 17.469]]}, "run_times": ["melt and quench of 2 cells with the learned potential PET-MAD, 64 runs (170 atoms): 2,314 to 6,516 s each on 4 vCPUs (AMD EPYC, Intel Xeon).", "r²SCAN relaxation, 128 runs (170 atoms): 113 to 1,440 s each on 16 vCPUs (AMD EPYC, Intel Xeon).", "HSE06 single point, 3 runs (170 atoms): 576 to 967 s each on 16 vCPUs (AMD EPYC, Intel Xeon)."]}